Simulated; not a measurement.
{"formula": "La2Zr2O7", "space_group": "C2/m", "property": "point defect", "of": {"defect": "La vacancy"}, "method": {"name": "r²SCAN supercell at one k-point, searched from several starting structures in PBEsol, corrected for its size, and set against HSE06's band edges", "program": "VASP 6.6.1, with our DFT code for the band edges and the permittivity, and pydefect 0.10.1 for the correction"}, "notes": ["Charges from +3 to −3 were calculated, in a supercell of 55 atoms whose images lie 9.9 Å apart. There, at one mean-value k-point, away from Γ, VASP relaxed 54 defect structures with PBEsol, and then, with r²SCAN, the best at each charge that the defect held. A relaxation stops, often at its first step in the second functional, once it is predicted to gain under 4 meV more in the first or 8 meV in the second, and that gain is counted. One that runs out of steps may have up to 50 meV left. The size correction (after Kumagai and Oba) uses a static permittivity of 10.1 to 15.3 by axis.", "Only the nearest neighbours are listed, so longer bonds may be left out.", "The remaining notes are on the crystal's structure and ground state.", "The gap in r²SCAN is typically 20 to 30% too narrow, by our tests."], "caution": "Some of these results are doubtful; see the notes after them.", "values": {"stable_charges": null, "transition_levels": null, "formation_energy_with_fermi_level_at_valence_band_top_eV": null, "formation_energy_with_fermi_level_in_mid_gap_eV": null}, "structure": {"cell": {"a": 7.189, "b": 10.04, "c": 5.651, "beta": 100.51}, "sites": [["La", "4g", 0, 0.3072, 0], ["Zr", "4i", 0.2531, 0, 0.4023], ["O", "2c", 0, 0, 0.5], ["O", "4i", 0.4412, 0, 0.7195], ["O", "8j", 0.2327, 0.1642, 0.2057]], "relaxed_in": "r²SCAN", "starting_structure": "a calculated one from the Alexandria database"}, "ground_state": {"method": "r²SCAN", "program": "our DFT code", "energy_above_hull_meV_per_atom": 156, "magnetic_order": "none"}, "notes_on_the_results": {"notes": ["The band edges are HSE06's, by our DFT code, 5.6 eV apart. Aligned by the mean electrostatic potential, HSE06's valence-band top lies 0.69 eV below r²SCAN's, and its conduction-band bottom 0.34 eV above r²SCAN's, whose gap is 4.61 eV with the supercell's settings. Unless it is said below, a deep level stays put while those edges move, so its depth changes by that edge's shift.", "The defect's levels aren't settled, since at a charge of +3, 0 and −1 the whole cell rearranged. Started from the same rearrangement, the perfect supercell gains nothing that matters in PBEsol, so the rearrangement is the defect's own, and reaches too far for this cell.", "The study goes on without counting those runs of the defect, so none of the numbers below is settled. That leaves no calculated state at a charge of +3, though one there may be stable. It may lie far lower, so any formation energy below may be far too high, and any charge beyond those that were calculated is a guess. As the Fermi level rises through the gap, the defect's charge goes from +2 to +1, then −2, then −3. (+2/+1) lies 1.09 eV above the valence-band top and 4.55 eV below the conduction-band bottom. (+1/−2) isn't settled: it comes out 1.42 eV above the valence-band top and 4.22 eV below the conduction-band bottom, but would move towards the trapped hole's level by as much as that one is too deep, divided by its change of charge. The crossing (+1/−3) doesn't depend on that, and lies 1.60 eV above the valence-band top. (−2/−3) lies 2.14 eV above the valence-band top and 3.49 eV below the conduction-band bottom: its hole traps itself on a single O (one with 2 Zr neighbours). That comes from the closed shell's own orbital, counted from the band edge, which avoids the self-interaction that spreads such a carrier. This level moves with that edge, so HSE06's shift is no part of its depth.", "At a charge of −3, its 6 nearest O (at first 2.35 to 2.49 Å away) move by 0.2 to 0.5 Å outwards. At a charge of +1, one O atom nearby moves 2.8 Å, into the empty site, and then has 2 O at 1.49 Å. At a charge of +2, with one unpaired electron and 94% of the atoms' spin on three O, one O atom nearby moves 2.8 Å, into the empty site, and then has 2 O at 1.35 to 1.38 Å. At a charge of −2 the defect has the trapped hole. 72% of its orbital is on one O, with 16% on another O nearby. The first O's 2 bonds to Zr, of 2.01 Å, lengthen by between 0.12 and 0.15 Å. The angle between those two bonds opens from 155° to 164°.", "Formation energy, not settled: 2.93 eV with the Fermi level in mid-gap (3.89 eV at the valence-band top and −5.53 eV at the conduction-band bottom), under the conditions of growth that favour the defect most, with a chemical potential, counted from the element at 0 K, of −7.72 eV for La, in equilibrium with O₂ gas at 1000 K and 1 bar, solid ZrO₂ from the Materials Project and solid La₄Zr₃O₁₂ (structure by analogy). Under the conditions that favour it least, it costs 6.47 eV more. Where the energy is below zero, the defect would form until it had moved the Fermi level. These energies put the crystal 99 meV per atom above its competing phases of other formulas, so it is taken as level with them, which narrows the chemical potentials' range or fixes them.", "At a charge of −2 the defect can capture an electron from the conduction-band bottom, which frees 3.49 eV. Its luminescence isn't settled, since its levels aren't, so these numbers are only for information. The atoms then move, by 3.4 amu^½ Å in mass-weighted distance, and give 1.40 eV to phonons, so the emission peaks at 2.10 eV. Of that relaxation, 0.43 eV is the correction for the cell's size, mostly for the ions' polarisation beyond it. The motion and its forces are only those within the cell. By the forces that set off that motion, the phonons' mean energy is 48 meV, and so the Huang–Rhys factor is 29. That makes the band 0.61 eV wide at half its height in the cold, and 0.71 eV at 300 K. The two states' parabolas cross 0.79 eV up, which is the classical barrier to capture without light. Any error in HSE06's gap passes into these energies.", "At a charge of +3, +2, +1, 0 and −1 at least one starting structure didn't settle, or rearranged the whole cell, and is left out. At a charge of −1 or above, the vacancy's holes can bond the anions around it in many ways. So further starting structures brought those anions together, or moved one towards the empty site. The most promising new structures, if any, were also relaxed in r²SCAN, and count where it finds them clearly lower. A still lower one isn't ruled out. Much of the conduction-band bottom lies on La, whose 4f levels r²SCAN misplaces, so the defect's levels are less sure than usual.", "These further numbers aren't settled. States at a charge of +3, 0 and −1 aren't counted, since the whole cell rearranged. If they are counted, then by r²SCAN's own states, at +3, +2, +1, 0, −1, −2 and −3, without the trapped one, (+1/0) lies 1.15 eV above the valence-band top, (0/−1) lies 1.43 eV above the valence-band top, (−1/−3) lies 1.92 eV above the valence-band top and the uncounted state at a charge of +3 misses being stable by 0.42 eV.", "The remaining notes are on the crystal's structure and ground state.", "The crystal lies 156 meV per atom above another structure of this formula, a measured one (COD 2002248) in space group Fd-3m."], "on_the_method": {"known_error": "This sort of defect wasn't checked systematically, but donors' levels deeper than 0.1 eV were 0.4 eV from measured ones on average, and anion vacancies' 0.6 eV; formation energies were 0.5 eV off for Schottky and Frenkel pairs, nearly all in halides, and a like calculation of neutral oxygen vacancies was 0.8 eV off."}}, "run_times": {"this_property": ["Our DFT code, r²SCAN single point (11 atoms, 48 k-points): 8 s on 4 vCPUs (AMD EPYC).", "Our DFT code, HSE06 single point with band energies (11 atoms, 30 k-points, bands at 3 k-points): 62 s on 16 vCPUs (AMD EPYC).", "Our DFT code, r²SCAN single point with band energies (11 atoms, 80 k-points, bands at 4 k-points): 9 s on 4 vCPUs (AMD EPYC).", "Our DFT code, r²SCAN DFPT Γ-point phonons, permittivity and Born charges with their ground state (11 atoms, 48 k-points, further k-points of its own for the field's response): 24 s on 16 vCPUs (AMD EPYC).", "pydefect, finite-size charge corrections, 71 runs: 2 to 6 s each on 4 vCPUs, summing to 3.0 min.", "Its runs, timed or not, include those on the perfect crystal, and any on an element, but not those behind its hull of competing phases."]}}